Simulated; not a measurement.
{"formula": "KAg2RhCl6", "space_group": "R-3", "property": "band gap", "method": {"name": "HSE06, without phonons or spin–orbit coupling, but for the values that name the coupling", "program": "dft", "known_error": "In our tests on 13 compounds of Ru, Rh or Os without moments, to which it gave under 2.3 eV, HSE06's gap was always wider than the measured one, by 0.35 eV on average."}, "notes": ["If this gap lies between the filled and the empty d levels of Rh, excitations within that shell can absorb light far below it.", "Coordinates of k are in the reciprocal axes of the conventional cell."], "values": {"band_gap_eV": 3.15, "gap_type": "indirect, but nearly direct", "valence_top_at": "zone-boundary point k = (0.5, 0, 0.5)", "conduction_bottom_at": "zone-boundary point k = (0, 0.5, 1)", "least_direct_gap_eV": 3.18, "least_direct_gap_at": "zone-boundary point k = (0, 0.5, 1)", "band_gap_with_spin_orbit_eV": 3.13}, "structure": {"cell": {"a": 6.643, "c": 20.334}, "sites": [["K", "3a", 0, 0, 0], ["Ag", "6c", 0, 0, 0.1822], ["Rh", "3b", 0, 0, 0.5], ["Cl", "18f", 0.0105, 0.293, 0.567]], "relaxed_in": "r²SCAN+rVV10", "starting_structure": "a calculated one from the Alexandria database"}, "ground_state": {"method": "r²SCAN+rVV10", "program": "dft", "energy_above_hull_meV_per_atom": 39, "band_gap_eV": 1.89, "magnetic_order": "none"}, "notes_on_the_results": {"notes": ["The gap with spin–orbit coupling is HSE06's, less the 0.02 eV that the coupling takes from the gap in r²SCAN on this structure."]}, "run_times": {"this_property": ["HSE06 single point with band energies (10 atoms, 50 k-points, bands at 2 k-points): 11 s on 16 vCPUs (AMD EPYC).", "r²SCAN single point, 2 runs (10 atoms): 9 s (196 k-points) and 11 s (50 k-points) on 4 vCPUs (Intel Xeon).", "r²SCAN single point with band energies, 2 runs (10 atoms, 50 k-points): 11 s (bands at 24 k-points) and 13 s (bands at 38 k-points) on 4 vCPUs (Intel Xeon).", "r²SCAN+SOC single point with band energies (10 atoms, 50 k-points, with a search for the band edges over many further k-points): 7 s on 16 vCPUs (Intel Xeon).", "Together these used 7.7 vCPU-minutes.", "Of these, the runs added for a study of the band edges with spin–orbit coupling (methods run: r²SCAN, r²SCAN+SOC) used 4.8 vCPU-minutes.", "A calculation may also rest on runs that weren't added for it."]}}